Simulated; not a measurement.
{"formula": "Mg2InBi2", "space_group": "P2_1/m", "property": "electric field gradients and quadrupole couplings", "method": {"name": "r²SCAN+rVV10", "program": "dft", "known_error": "In our tests on 74 crystals, 83 quadrupole couplings of various elements lay typically 10% from the measured ones, and within 25% four times in five, though small ones can be far off."}, "notes": ["The gradients are for atoms at rest. Vzz is the tensor's principal value of largest size. A coupling is the size of eQVzz/h, for the isotope's tabulated quadrupole moment Q (Stone, IAEA, INDC(NDS)-0833, 2021, and for Bi arXiv:2503.19488). A site's number counts its element's sites in the structure's order. The gradients are calculated with harder PAW data than usual, which can change the gradients at elements other than Bi by about a tenth.", "Spin–orbit coupling is left out, which can move the gradients at and beside In and Bi. In our tests it moved some heavy elements' by next to nothing, and Bi's in Bi₂Se₃ by over half."], "caution": "Some of these results are doubtful; see the notes after them.", "structure": {"cell": {"a": 8.018, "b": 4.484, "c": 8.349, "beta": 112.85}, "sites": [["Mg", "2e", 0.0399, 0.25, 0.2462], ["Mg", "2e", 0.6174, 0.25, 0.1254], ["In", "2e", 0.5199, 0.25, 0.6765], ["Bi", "2e", 0.2166, 0.25, 0.9926], ["Bi", "2e", 0.7931, 0.25, 0.5042]], "relaxed_in": "r²SCAN+rVV10", "starting_structure": "a calculated one from the Alexandria database"}, "values": {"sites": {"Mg1": {"Vzz_1e21_V_per_m2": 0.37, "asymmetry": 0.57, "isotope": "25Mg", "quadrupole_coupling_size_MHz": 1.8, "highest_NQR_line_MHz": 0.511}, "Mg2": {"Vzz_1e21_V_per_m2": -0.57, "asymmetry": 0.17, "isotope": "25Mg", "quadrupole_coupling_size_MHz": 2.72, "highest_NQR_line_MHz": 0.811}, "In": {"Vzz_1e21_V_per_m2": -7.35, "asymmetry": 0.65, "isotope": "115In", "quadrupole_coupling_size_MHz": 137, "highest_NQR_line_MHz": 22.1}, "Bi1": {"Vzz_1e21_V_per_m2": 19.3, "asymmetry": 0.92, "Vzz_axis": "at 33° to its shortest bond (to Mg)", "isotope": "209Bi", "quadrupole_coupling_size_MHz": 196, "highest_NQR_line_MHz": 30.4}, "Bi2": {"Vzz_1e21_V_per_m2": 38.9, "asymmetry": 0.29, "Vzz_axis": "along a", "isotope": "209Bi", "quadrupole_coupling_size_MHz": 396, "highest_NQR_line_MHz": 65.6}}}, "ground_state": {"method": "r²SCAN+rVV10", "program": "dft", "energy_above_hull_meV_per_atom": 55, "magnetic_order": "none"}, "notes_on_the_results": {"notes": ["By Löwdin's projections, Bi1's p orbital along the axis of Vzz holds 1.37 electrons, and the two across it 1.48 each on average; Bi2's p orbital along the axis of Vzz holds 1.15 electrons, and the two across it 1.39 each on average. These counts move charge from anions to cations, so they compare only between sites with like neighbours, and to about 0.03 electron. In our tests such counts followed large changes of a gradient, but not always those of about 10%.", "At Mg1, Mg2 and In, a coarser mesh of k-points may change the gradient by up to a quarter, or by 0.04 × 10²¹ V/m² where it is small.", "Where the asymmetry is near 1, Vzz's sign and axis say little.", "The remaining notes are on the crystal's structure and ground state.", "Spin–orbit coupling takes the ground state's density of states at the Fermi level from 0.27 to 0.38 per eV per atom."]}, "run_times": {"this_property": ["r²SCAN+rVV10 single point with electric field gradients, 2 runs (10 atoms, 800 eV cutoff): 79 s (686 k-points) and 2.3 min (1,440 k-points) on 16 vCPUs.", "r²SCAN+rVV10 single point (10 atoms, 336 k-points): 19 s on 16 vCPUs (AMD EPYC).", "Together these used 63 vCPU-minutes."]}}